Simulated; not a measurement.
{"formula": "KPu(SO4)2", "space_group": "P-1", "property": "orbital make-up of the electronic states", "method": {"name": "r²SCAN+U (U = 1 eV on Pu), with Löwdin's projections of the states", "program": "dft", "known_error": "We haven't tested it with a U on an f shell, and without a U another choice of orbitals often changes a share by 10 to 60% of itself, and typically moves a centre by 0.1 eV, or by 0.3 for an early metal's d and 0.7 for a metal's p."}, "notes": ["The DFT code projects the states on free atoms' orbitals, made orthogonal by Löwdin's method, and our own script averages over energy, so counts and shares are approximate.", "A shell's centre is the mean energy of the middle 80% of its filled states, over all its element's atoms, and its marks are the means around their 10% and 90% points. Its count includes its share of the bonds, so a formally empty shell has one too.", "What a shell has below the lowest energy that is counted, as in the 2s bands of N, O and F, is left out, so its count can be short.", "Energies are from the valence-band top, and states are counted down to −12 eV, or −17 for K 3p. A shell may have gaps between its marks, so its centre is a mean and needn't be a level. Weight in a distant band can pull a mark far out, and the centre too.", "The U lowers the filled states of the shell that it acts on and raises the empty ones, so these figures depend on its size.", "In reality the 5f states of Pu are much changed by spin–orbit coupling and by correlation, which are left out, so their figures are only a rough guide.", "The shares of the highest filled and the lowest empty state are means over any states that are degenerate with them. Those within 0.3 eV can differ, since a flatter band nearby can outweigh that state.", "The rest of the states lies in shells that aren't named, such as most elements' outer s, or in no orbital, as between the atoms. Most metals' empty p shells aren't projected on, so their neighbours' counts and shares take in part of that weight.", "The d shell of Pu is wide enough to take in part of the neighbours' states, so its weight in the filled states can be too high.", "The remaining notes are on the crystal's structure and ground state.", "r²SCAN+U can choose the wrong magnetic order, or give one to a crystal that really has none."], "caution": "The crystal's structure or ground state is in some doubt; see the notes after the results.", "values": {"filled_shells": {"K 3p": {"electrons_per_atom": 6.0, "centre_eV": -12.37, "lower_mark_eV": -12.4, "upper_mark_eV": -12.1}, "Pu 6d": {"electrons_per_atom": 1.1, "centre_eV": -6.02, "lower_mark_eV": -9.6, "upper_mark_eV": -2.8}, "Pu 5f": {"electrons_per_atom": 5.2, "centre_eV": -0.8, "lower_mark_eV": -2.4, "upper_mark_eV": 0.0}, "S 3p": {"electrons_per_atom": 1.2, "centre_eV": -8.02, "lower_mark_eV": -8.5, "upper_mark_eV": -6.4}, "O 2p": {"electrons_per_atom": 4.8, "centre_eV": -4.69, "lower_mark_eV": -8.5, "upper_mark_eV": -2.4}}, "shares_within_0.3_eV_of_the_valence_band_top_percent": {"Pu 5f": 93, "O 2p": 5, "the rest": 1}, "shares_within_0.3_eV_of_the_conduction_band_bottom_percent": {"Pu 5f": 94, "O 2p": 3, "Pu 6d": 1, "the rest": 2}, "shares_of_the_highest_filled_state_percent": {"Pu 5f": 92, "O 2p": 6, "the rest": 1}, "shares_of_the_lowest_empty_state_percent": {"Pu 5f": 96, "O 2p": 1, "Pu 6d": 1, "the rest": 2}, "other_spins_edge_below_the_valence_band_top_eV": 2.02, "other_spins_edge_above_the_conduction_band_bottom_eV": 1.65, "top_and_bottom_have_opposite_spins": false}, "structure": {"cell": {"a": 5.408, "b": 6.964, "c": 8.429, "alpha": 86.37, "beta": 87.78, "gamma": 88.08}, "sites": [["K", "2i", 0.2446, 0.1519, 0.3168], ["Pu", "2i", 0.1866, 0.3151, 0.8006], ["S", "2i", 0.2605, 0.6708, 0.4279], ["S", "2i", 0.2796, 0.8029, 0.9517], ["O", "2i", 0.0349, 0.801, 0.4183], ["O", "2i", 0.1174, 0.6428, 0.916], ["O", "2i", 0.1691, 0.884, 0.0969], ["O", "2i", 0.2416, 0.5365, 0.2999], ["O", "2i", 0.2656, 0.5744, 0.5874], ["O", "2i", 0.2884, 0.9496, 0.8181], ["O", "2i", 0.4662, 0.2748, 0.0208], ["O", "2i", 0.484, 0.7874, 0.3973]], "relaxed_in": "r²SCAN+U (U = 1 eV on Pu)", "starting_structure": "a guess, made by putting other elements into another crystal's structure, and relaxing or resizing it with learned potentials"}, "ground_state": {"method": "r²SCAN+U", "program": "dft", "energy_above_hull_meV_per_atom": 0, "magnetic_order": "ferromagnetic", "kind_of_order_is_decided_in_this_method": false}, "notes_on_the_results": {"notes": ["The highest energy at which K 3p holds most of the states is −12.30 eV, and the next band begins 0.95 eV above that.", "The remaining notes are on the crystal's structure and ground state.", "The ground state's moments on plutonium are the spins alone, without the orbital moments that spin–orbit coupling brings. The real moments on plutonium, and their order, may be quite different, or they may vanish.", "The magnetic order is undecided, since the lowest states are too close to rank with confidence.", "The electrons with a U may settle in several states, and this is the lowest that a search found in this cell."]}, "run_times": {"this_property": ["r²SCAN+U single point with density of states (24 atoms, 60 k-points, 560-point k-mesh for the density of states, spin-polarised): 4.7 min on 16 vCPUs (Intel Xeon)."]}}